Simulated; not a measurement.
{"formula": "HfSnSi2O7", "space_group": "C2", "property": "point defect", "of": {"defect": "Sb on Sn's site"}, "method": {"name": "r²SCAN supercell at one k-point, searched from several starting structures in PBEsol, relaxed in VASP, given its energies by single points in our DFT code, corrected for its size, and set against HSE06's band edges", "program": "VASP 6.6.1 for the supercells' structures, with our DFT code for their energies, our DFT code for the band edges and the permittivity, and pydefect 0.10.1 for the correction", "known_error": "Twenty donors' levels were 0.15 eV from measured ones on average, but the seven deeper than 0.1 eV were 0.4 off and the worst 1.4; formation energies were 0.5 eV off for Schottky and Frenkel pairs, nearly all in halides, and a like calculation of neutral oxygen vacancies was 0.8 eV off. All those tests but the oxygen vacancies' had VASP's energies for the supercells, and not our DFT code's. The cells weren't relaxed again in our DFT code, which would usually change the energies only slightly."}, "notes": ["Charges from +1 to −1 were calculated, in a supercell of 88 atoms whose images lie 10.6 Å apart. There, at one mean-value k-point, away from Γ, VASP relaxed eleven defect structures with PBEsol, and then, with r²SCAN, the best at each charge that the defect held. A relaxation stops, often at its first step in the second functional, once it is predicted to gain under 4 meV more in the first or 8 meV in the second, and that gain is counted. One that runs out of steps may have up to 50 meV left. The size correction (after Kumagai and Oba) uses a static permittivity of 11 to 68 by axis.", "The remaining notes are on the crystal's structure and ground state.", "The gap in r²SCAN is typically 20 to 30% too narrow, by our tests."], "caution": "Some of these results are doubtful; see the notes after them.", "structure": {"cell": {"a": 7.013, "b": 8.667, "c": 4.661, "beta": 100.49}, "sites": [["Hf", "2a", 0, 0, 0], ["Sn", "2a", 0, 0.3931, 0], ["Si", "4c", 0.2111, 0.6812, 0.428], ["O", "2b", 0, 0.6268, 0.5], ["O", "4c", 0.1373, 0.1926, 0.2632], ["O", "4c", 0.1808, 0.8404, 0.2381], ["O", "4c", 0.2081, 0.0447, 0.7575]], "relaxed_in": "r²SCAN", "starting_structure": "a calculated one from the Open Quantum Materials Database"}, "values": {"host_band_gap_eV": 4.16, "stable_charges": [1], "further_charges_may_be_stable": true, "transition_levels": [], "formation_energy_with_fermi_level_at_valence_band_top_eV": {"+1": -1.01}, "formation_energy_with_fermi_level_in_mid_gap_eV": 1.07, "growth_for_these_energies": {"favours_the_defect": "most", "chemical_potentials_from_elements_at_0_K_eV": {"Sb": -0.04, "Sn": 0.0}, "in_equilibrium_with": ["the phases into which the crystal would decompose, in its place", "elemental Sn", "solid SnSb (structure by analogy)"]}}, "ground_state": {"method": "r²SCAN", "program": "our DFT code", "energy_above_hull_meV_per_atom": 97, "magnetic_order": "none"}, "notes_on_the_results": {"notes": ["Aligned by the mean electrostatic potential, HSE06's valence-band top lies 0.46 eV below r²SCAN's, and its conduction-band bottom 0.28 eV above r²SCAN's, whose gap is 3.42 eV with the supercell's settings. These values leave out spin–orbit coupling, which narrows the ground state's gap by 0.04 eV. Unless it is said below, a deep level stays put while those edges move, so its depth changes by that edge's shift.", "The formation energies and levels are from single points in our DFT code with r²SCAN, at the same k-point, on the structures that VASP relaxed: the perfect cell's and the defect's at charges of +1, 0 and −1. The elements' energies are our DFT code's too, as the chemical potentials are. The structures, the spins, the orbitals that decide which states count and the relaxation that follows a capture are VASP's. So are r²SCAN's own gap and band edges above.", "At a charge of +1, it has 5 O at 2.05 to 2.71 Å, where Sn had 6 O at 2.24 to 2.71 Å (of which 1 O is now 3.07 Å away), and lies 0.3 Å off the site. At a charge of −1, it has 3 O at 2.08 to 2.78 Å, where Sn had 6 O at 2.24 to 2.71 Å (of which 3 O are now 2.86 to 3.32 Å away), and lies 0.8 Å off the site.", "These energies put the crystal 97 meV per atom above its competing phases of other formulas, so it is taken as level with them, which narrows the chemical potentials' range or fixes them.", "The following capture's numbers are only for information, and aren't settled, since the energy of one of its two charges isn't. At a charge of −1 the defect can capture a hole from the valence-band top, which frees 2.40 eV. The atoms then move, by 11.3 amu^½ Å in mass-weighted distance, and give 0.99 eV to phonons, so the emission peaks at 1.41 eV. Of that relaxation, 0.38 eV is the correction for the cell's size, mostly for the ions' polarisation beyond it. The motion and its forces are only those within the cell. By the forces that set off that motion, the phonons' mean energy is 49 meV, and so the Huang–Rhys factor is 20. That makes the band 0.52 eV wide at half its height in the cold, and 0.60 eV at 300 K. The two states' parabolas cross 0.50 eV up, which is the classical barrier to capture without light. Any error in HSE06's gap passes into these energies. This capture is at the level (0/−1), 2.40 eV above the valence-band top and 1.76 eV below the conduction-band bottom. That isn't among the levels above, since the state at a charge of 0 misses being stable by 0.08 eV where it comes nearest. In that state, with one unpaired electron and 68% of the atoms' spin on one Sb, it has 4 O at 2.14 to 2.52 Å, where Sn had 6 O at 2.24 to 2.71 Å (of which 2 O are now 2.93 to 3.02 Å away).", "At a charge of −1, but for the move of the conduction-band bottom to HSE06's, electrons are bound hardly more deeply than in the perfect crystal, if at all, and may lie on the host. So that charge isn't counted. Whether a charge more negative than +1 is stable isn't known, since that turns on an energy that this method can't give.", "These numbers aren't settled, and are only for information. With the Fermi level at the valence-band top, the formation energy came out at 1.56 eV at a charge of 0 and 3.96 eV at −1. Counted from the valence-band top, the runs put the level (+1/−1) at 2.48 eV.", "O₂ is taken as no richer than at 1000 K and 1 bar, and all else is at 0 K. With the Fermi level less than 1.01 eV above the valence-band top its energy is below zero, so it would form until it had pushed the Fermi level back. No growth is in equilibrium with so unstable a crystal. Its own atoms' chemical potentials are on average 0.10 eV higher than those that are used, and one element's may be many times that, which would shift the formation energies, but not the levels.", "No charge more positive than +1 was calculated, so this Sb was never pentavalent, and a level may be missing low in the gap. Only the nearest neighbours are listed, so longer bonds may be left out. HSE06 often makes so wide a gap too narrow, by a few tenths of an eV or, in the widest, by over 2 eV, so levels may lie further from one edge or both than is given, and one just inside the true gap may be missed. The edges' error also passes into the formation energies of charged states, and of those with a shallow or localised carrier."]}, "run_times": {"this_property": ["Our DFT code, r²SCAN single point (11 atoms, 75 k-points): 14 s on 4 vCPUs (Intel Xeon).", "Our DFT code, HSE06 single point (11 atoms, 36 k-points): 23 s on 16 vCPUs (AMD EPYC).", "Our DFT code, r²SCAN single point with band energies (11 atoms, 196 k-points, bands at 4 k-points): 20 s on 4 vCPUs (Intel Xeon).", "Our DFT code, r²SCAN DFPT Γ-point phonons, permittivity and Born charges with their ground state (11 atoms, 75 k-points, further k-points of its own for the field's response): 23 s on 16 vCPUs (AMD EPYC).", "pydefect, finite-size charge corrections, 11 runs: 2 to 3 s each on 4 vCPUs, summing to 25 s.", "Our DFT code, r²SCAN single point, 4 runs (88 atoms, 1 k-point): from 53 s to 2.3 min (spin-polarised) on 4 vCPUs (Intel Xeon), summing to 5.5 min.", "Its runs, timed or not, include those on the perfect crystal, and any on an element, but not those behind its hull of competing phases."]}}